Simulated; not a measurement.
{"reaction": "GeCl3(hmds) → GeCl3 + hmds", "what": "Loss of hmds from (bis(trimethylsilyl)amino)trichlorogermane as a radical, in the gas", "ligands": {"hmds": "bis(trimethylsilyl)amido"}, "about": "Each species is calculated as one uncharged molecule in vacuum, in its lowest form found, whatever its form in a real solid, liquid or vapour. Molecules are chosen to fill series, and some have never been made.", "series": ["Loss of hmds from MCl3(hmds) as a radical, in the gas", "Loss of X from GeCl3X as a radical, in the gas", "Loss of hmds from Ge(hmds)Z3 as a radical, in the gas"], "method": {"program": "The DFT code, in Gaussian basis sets, with all electrons and scalar relativity (X2C).", "structures": "Shapes, conformers and spins were searched with the learned potential OrbMol-v2. The lowest few of each spin were then relaxed in PBE0-D3(BJ), which also gave the harmonic vibrations. That used x2c-TZVPPall on C and H, and the energies' basis on other atoms.", "energies": "Single points on those structures, each with a search for lower electronic states, in x2c-TZVPPall (quadruple zeta from K on) with added diffuse functions, and with no counterpoise correction. Open shells are unrestricted, and so is a singlet where that lowers it. Each species has the spin that is lowest in ωB97M-V, which is the main method. ωB97M(2) is a double hybrid.", "CCSD(T)": "On restricted Hartree–Fock orbitals, in x2c-TZVPPall, plus MP2's change on going to x2c-QZVPPall with added diffuse functions. Hf to Hg instead have cc-pwCVTZ-PP and cc-pwCVQZ-PP, with core potentials. The valence is correlated, with any shells just under it, and the rest is frozen. It isn't extrapolated to a complete basis.", "thermal_terms": "An ideal gas at 1 bar, of rigid rotors with PBE0-D3(BJ)'s unscaled harmonic vibrations. The entropy of modes under about 100 cm⁻¹ is damped by Grimme's formula. Only one conformer counts, so entropies and free energies of floppy molecules are rough. All the methods share these terms, and the spin–orbit shift.", "charges_and_bond_orders": "Intrinsic charges and spin populations come from the DFT code's own form of intrinsic atomic orbitals, and bond orders are Wiberg–Mayer indices in similar orbitals.", "spin_orbit_coupling": "Only degenerate radicals' first-order lowering is counted, from their PBE0 orbitals, or for a free atom from the DFT code's built-in PBE atom."}, "check_against_measurements": "This reaction counts as unchecked, as the check had too few cases like it. On 36 measured main-group bond enthalpies (nearly all to H, halogens or alkyls, and none of them to Ga or In), ωB97M-V is off by a mean of 10 kJ/mol (3.1%), and passes the marks that were set beforehand.", "check_of_the_search": "Of 139 random reactions that were searched again, with 2.5 times the effort and other random starts, 0 of 263 species and 2 of 32 saddles came out over 4 kJ/mol lower. The largest fall in a barrier was 41 kJ/mol (13%). The reaction enthalpies moved by a mean of 0.1 kJ/mol (0.04%). That leaves out 1 whose repeat hadn't ended.", "products_less_reactants": {"enthalpy_at_298_K_kJ_per_mol": {"ωB97M-V": 368.2, "PBE0-D3(BJ)": 354.2, "r²SCAN-D4": 332.5, "ωB97M(2)": 382.7, "CCSD(T)": 383.9}, "agreement": "The 5 values agree on its sign. They span 51 kJ/mol, or 14% of ωB97M-V's.", "its_parts_kJ_per_mol": {"ωB97M-V electronic energy": 379.1, "spin–orbit shift": 0.0, "PBE0-D3(BJ) zero-point energy": -13.5, "heating to 298 K": 2.6}, "PBE0-D3(BJ)_entropy_at_298_K_J_per_mol_K": 225, "ωB97M-V_Gibbs_energy_at_1_bar_kJ_per_mol": {"298 K": 301, "500 K": 255, "700 K": 210}, "D3(BJ)_dispersion's_part_of_PBE0's_value_kJ_per_mol": 36.9}, "the_broken_bond_in_PBE0-D3(BJ)": {"ligand": "hmds", "distances_Å": {"Ge–N": 1.794}, "bond_order": 0.93, "relaxed_force_constant_N_per_m": 376, "ligand's_intrinsic_charge_e": -0.24, "ligand's_Bader_charge_e": -0.43, "electronic_energy_to_part_the_unrelaxed_fragments_kJ_per_mol": 387, "their_relaxation_afterwards_kJ_per_mol": {"the rest": -4, "the ligand": -19}}, "ceilings_on_the_rate": {"method": "A rough ceiling, as no path was searched: the equilibrium constant, times the rate at which the two products would rejoin if every collision of hard spheres 5 Å across did so, and at most kT/h. A barrier to rejoining, a change of spin or the need to line up makes the real rate lower, perhaps by powers of ten. It's the forward rate alone, in the high-pressure limit, so a small molecule at a reactor's pressure can be far slower, and a surface far faster. The rates aren't checked against measurements, and an error of 10 kJ/mol changes one 8-fold at 300 °C. The methods share their entropies, whose error can be tenfold too, and isn't in the spread.", "200 °C": {"log10_of_the_rate_per_s": {"ωB97M-V": -19.2, "PBE0-D3(BJ)": -17.7, "r²SCAN-D4": -15.3, "ωB97M(2)": -20.8, "CCSD(T)": -20.9}, "spread_across_methods_in_powers_of_ten": 5.7, "in_ωB97M-V": {"set_by": "the products' parting", "ΔH_kJ_per_mol": 367, "log10_of_the_prefactor_of_exp(−ΔH/RT)_per_s": 21.3}}, "300 °C": {"log10_of_the_rate_per_s": {"ωB97M-V": -12.1, "PBE0-D3(BJ)": -10.9, "r²SCAN-D4": -8.9, "ωB97M(2)": -13.5, "CCSD(T)": -13.6}, "spread_across_methods_in_powers_of_ten": 4.7, "in_ωB97M-V": {"set_by": "the products' parting", "ΔH_kJ_per_mol": 366, "log10_of_the_prefactor_of_exp(−ΔH/RT)_per_s": 21.2}}, "400 °C": {"log10_of_the_rate_per_s": {"ωB97M-V": -7.2, "PBE0-D3(BJ)": -6.1, "r²SCAN-D4": -4.4, "ωB97M(2)": -8.3, "CCSD(T)": -8.4}, "spread_across_methods_in_powers_of_ten": 4.0, "in_ωB97M-V": {"set_by": "the products' parting", "ΔH_kJ_per_mol": 364, "log10_of_the_prefactor_of_exp(−ΔH/RT)_per_s": 21.1}}}, "species": [{"species": "GeCl3(hmds)", "name": "(bis(trimethylsilyl)amino)trichlorogermane", "formula": "C6H18Cl3GeNSi2", "spin": "singlet", "starts_relaxed": {"by the learned potential": 32, "by DFT, until clearly higher": 1}, "in_PBE0-D3(BJ)": {"bonds_to_the_centre": [{"ligand": "Cl", "count": 3, "distances_Å": {"Ge–Cl": 2.133}, "bond_order": 0.86, "relaxed_force_constant_N_per_m": 249, "ligand's_intrinsic_charge_e": -0.29}, {"ligand": "hmds", "count": 1, "distances_Å": {"Ge–N": 1.794}, "bond_order": 0.93, "relaxed_force_constant_N_per_m": 376, "ligand's_intrinsic_charge_e": -0.24}], "angles_degrees": {"Cl–Ge–Cl": [104, 108], "Cl–Ge–N": [112, 113, 114]}, "centre's_charge_e": {"intrinsic": 1.1, "Bader": 2.04}, "dipole_moment_D": 3.14, "highest_filled_level_eV": -7.59, "orbital_gap_eV": 6.07, "zero_point_energy_kJ_per_mol": 615.6, "entropy_at_298_K_J_per_mol_K": 641, "strongest_harmonic_infrared_bands_[cm⁻¹,km/mol]": [[427, 153], [867, 146], [903, 519], [916, 531], [1278, 149]], "atoms_Å": "Ge 0.000 0.000 0.000; Cl -1.823 1.106 0.079; Cl 1.328 1.072 1.285; Cl 0.830 0.259 -1.958; C -2.301 -3.871 0.201; Si -1.123 -2.739 -0.712; C 0.081 -3.706 -1.765; C -2.191 -1.697 -1.837; N -0.205 -1.730 0.428; Si 0.788 -2.425 1.727; C 0.376 -1.614 3.357; C 0.423 -4.248 1.942; C 2.597 -2.277 1.283; H -2.750 -3.363 1.056; H -1.839 -4.793 0.551; H -3.109 -4.144 -0.483; H -0.452 -4.372 -2.448; H 0.762 -4.315 -1.168; H 0.683 -3.020 -2.364; H -1.653 -0.945 -2.413; H -2.646 -2.389 -2.552; H -2.997 -1.204 -1.293; H -0.689 -1.734 3.572; H 0.935 -2.103 4.159; H 0.611 -0.551 3.383; H 1.157 -4.619 2.663; H -0.567 -4.428 2.358; H 0.535 -4.839 1.033; H 2.916 -1.245 1.141; H 3.215 -2.713 2.072; H 2.799 -2.824 0.359"}}, {"species": "GeCl3", "name": "germanium trichloride", "formula": "Cl3Ge", "spin": "doublet", "⟨S²⟩_in_ωB97M-V": 0.754, "starts_relaxed": {"by the learned potential": 16, "by DFT, until clearly higher": 3}, "in_PBE0-D3(BJ)": {"bonds_to_the_centre": [{"ligand": "Cl", "count": 3, "distances_Å": {"Ge–Cl": 2.149}, "bond_order": 0.96, "relaxed_force_constant_N_per_m": 230, "ligand's_intrinsic_charge_e": -0.26}], "angles_degrees": {"Cl–Ge–Cl": [109]}, "centre's_charge_e": {"intrinsic": 0.78, "Bader": 1.49}, "centre's_intrinsic_spin_population": 0.59, "dipole_moment_D": 1.15, "highest_filled_level_eV": -7.64, "orbital_gap_eV": 2.95, "zero_point_energy_kJ_per_mol": 9.8, "entropy_at_298_K_J_per_mol_K": 336, "strongest_harmonic_infrared_bands_[cm⁻¹,km/mol]": [[128, 3], [162, 4], [379, 9], [418, 183]], "atoms_Å": "Ge 0.000 0.000 0.000; Cl 1.586 -1.138 -0.899; Cl 0.638 2.044 0.179; Cl -0.378 -0.783 1.965"}}, {"species": "hmds", "name": "bis(trimethylsilyl)aminyl radical", "formula": "C6H18NSi2", "smiles": "C[Si](C)(C)[N][Si](C)(C)C", "spin": "doublet", "⟨S²⟩_in_ωB97M-V": 0.754}], "run_times": ["search over shapes, conformers and spins, with the learned potential OrbMol-v2, 3 runs (4 to 31 atoms): 15 to 336 s each on 4 vCPUs (AMD EPYC, Intel Xeon).", "PBE0-D3(BJ) relaxations and vibrations, in the DFT code (31 atoms): 394 s on 16 vCPUs (AMD EPYC).", "single points in four functionals, with PBE0's charges and bond orders, in the DFT code (31 atoms): 246 s on 16 vCPUs (AMD EPYC).", "PBE0-D3(BJ) relaxations and vibrations, in the DFT code (4 atoms): 241 s on 4 vCPUs (AMD EPYC).", "single points in four functionals, with PBE0's charges and bond orders, in the DFT code (4 atoms): 41 s on 4 vCPUs (AMD EPYC).", "PBE0-D3(BJ) relaxations and vibrations, in the DFT code (27 atoms): 251 s on 8 vCPUs (AMD EPYC).", "single points in four functionals, with PBE0's charges and bond orders, in the DFT code (27 atoms): 218 s on 8 vCPUs (AMD EPYC).", "CCSD(T) in a triple-zeta basis, and MP2 in a quadruple-zeta one, in the DFT code, 2 runs (27 to 31 atoms): 66 to 80 s each on one H200.", "CCSD(T) in a triple-zeta basis, and MP2 in a quadruple-zeta one, in the DFT code (4 atoms): 48 s on 8 vCPUs (AMD EPYC).", "PBE0-D3(BJ) single points of the two unrelaxed fragments, in the DFT code (27 atoms): 20 s on 8 vCPUs (AMD EPYC)."]}